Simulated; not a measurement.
{"formula": "Li4HgCl6", "space_group": "Cm", "property": "electric field gradients and quadrupole couplings", "method": {"name": "r²SCAN+rVV10", "program": "dft", "known_error": "These runs use's own PAW data, which differ from the ground state's."}, "notes": ["The gradients are for atoms at rest. Vzz is the tensor's principal value of largest size. A coupling is the size of eQVzz/h, for the isotope's tabulated quadrupole moment Q (Stone, IAEA, INDC(NDS)-0833, 2021). A site's number counts its element's sites in the structure's order.", "Spin–orbit coupling is left out, which can move the gradients at and beside Hg. In our tests it moved some heavy elements' by next to nothing, and Bi's in Bi₂Se₃ by over half.", "We haven't compared a gradient at Hg with measurement, so the known error doesn't cover it.", "The remaining notes are on the crystal's structure and ground state.", "The gap of a halide in r²SCAN+rVV10 is typically 25 to 35% too narrow, by our tests."], "values": {"sites": {"Li1": {"Vzz_1e21_V_per_m2": -0.033, "asymmetry": 0.21, "isotope": "7Li", "quadrupole_coupling_size_MHz": 0.032, "highest_NQR_line_MHz": 0.016}, "Li2": {"Vzz_1e21_V_per_m2": 0.044, "asymmetry": 0.66, "isotope": "7Li", "quadrupole_coupling_size_MHz": 0.042, "highest_NQR_line_MHz": 0.023}, "Li3": {"Vzz_1e21_V_per_m2": -0.035, "asymmetry": 0.59, "isotope": "7Li", "quadrupole_coupling_size_MHz": 0.034, "highest_NQR_line_MHz": 0.018}, "Li4": {"Vzz_1e21_V_per_m2": 0.019, "asymmetry": 0.23, "isotope": "7Li", "quadrupole_coupling_size_MHz": 0.018, "highest_NQR_line_MHz": 0.009}, "Hg": {"Vzz_1e21_V_per_m2": -12.5, "asymmetry": 0.05, "Vzz_axis": "towards a neighbouring Cl", "isotope": "201Hg", "quadrupole_coupling_size_MHz": 117, "highest_NQR_line_MHz": 58.7}, "Cl1": {"Vzz_1e21_V_per_m2": -2.89, "asymmetry": 0.23, "isotope": "35Cl", "quadrupole_coupling_size_MHz": 5.71, "highest_NQR_line_MHz": 2.88}, "Cl2": {"Vzz_1e21_V_per_m2": 12.2, "asymmetry": 0.29, "isotope": "35Cl", "quadrupole_coupling_size_MHz": 24.1, "highest_NQR_line_MHz": 12.2}, "Cl3": {"Vzz_1e21_V_per_m2": 4.54, "asymmetry": 0.03, "isotope": "35Cl", "quadrupole_coupling_size_MHz": 8.98, "highest_NQR_line_MHz": 4.49}, "Cl4": {"Vzz_1e21_V_per_m2": 6.99, "asymmetry": 0.12, "isotope": "35Cl", "quadrupole_coupling_size_MHz": 13.8, "highest_NQR_line_MHz": 6.92}, "Cl5": {"Vzz_1e21_V_per_m2": 12.8, "asymmetry": 0.72, "isotope": "35Cl", "quadrupole_coupling_size_MHz": 25.3, "highest_NQR_line_MHz": 13.7}, "Cl6": {"Vzz_1e21_V_per_m2": 3.76, "asymmetry": 0.07, "isotope": "35Cl", "quadrupole_coupling_size_MHz": 7.42, "highest_NQR_line_MHz": 3.71}}}, "structure": {"cell": {"a": 11.666, "b": 5.273, "c": 7.34, "beta": 109.81}, "sites": [["Li", "2a", 0, 0, 0], ["Li", "2a", 0.0109, 0, 0.4659], ["Li", "2a", 0.3372, 0, 0.6229], ["Li", "2a", 0.6716, 0, 0.3046], ["Hg", "2a", 0.6725, 0, 0.8235], ["Cl", "2a", 0.1651, 0, 0.3122], ["Cl", "2a", 0.1695, 0, 0.7952], ["Cl", "2a", 0.4981, 0, 0.9788], ["Cl", "2a", 0.508, 0, 0.4798], ["Cl", "2a", 0.8394, 0, 0.1525], ["Cl", "2a", 0.8464, 0, 0.6392]], "relaxed_in": "r²SCAN+rVV10", "starting_structure": "a calculated one from the Alexandria database"}, "ground_state": {"method": "r²SCAN+rVV10", "program": "dft", "energy_above_hull_meV_per_atom": 40, "magnetic_order": "none"}, "notes_on_the_results": {"notes": ["The remaining notes are on the crystal's structure and ground state.", "The crystal's relaxation began in space group Cc with 22 atoms in the primitive cell, and ended within 0.03 Å of the higher symmetry of space group Cm."]}, "run_times": {"this_property": ["r²SCAN+rVV10 single point with electric field gradients (11 atoms, 200 k-points): 41 s on 4 vCPUs (Intel Xeon)."]}}